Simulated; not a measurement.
{"material": "amorphous SiO₂/largely crystalline HfO₂ with an oxide layer of 50% Bi and 50% Ca", "family": "dipole layers between amorphous silica and largely crystalline hafnia", "design": {"dopant": "Ca", "codopant": "Bi", "share": 50}, "added_cations_1e14_per_cm2": {"Bi": 3.63, "Ca": 3.63}, "method": "Learned potentials made this structure. NEP89 quenched the two films, and PET-MAD relaxed them, and then, with every mass set to 25 u, melted the middle of the stack at 5000 K, held it at 3200 K for 4.5 ps, cooled it to 1400 K in 9 ps and then to 100 K, and relaxed it. r²SCAN at 500 eV (PAW, Γ point, dipole correction) then relaxed it for up to 12 steps, towards 0.12 eV/Å. Atoms tagged 0 stayed where the potentials put them, and those tagged 2 moved as one body. The undoped stacks' and crystalline oxides' values were calculated beforehand in the DFT code, with the same PAW files. A threshold shift is the vacuum step of a blank, which is the same stack with a layer of HfO₂, less this stack's.", "check_against_measurements": "This method missed its check: for six elements, differences between mean shifts were 0.32 V off, where 0.25 was allowed and predicting no change gives 0.44. That supports a large change's direction, and not its size. The other quantities are unchecked. No measured shift was compared for Bi. No measured shift was compared for Ca.", "limits": "There is no silicon channel, gate metal or fixed charge, and the layer was put at the interface by hand. The potentials have no explicit long-range electrostatics. PET-MAD's energies favour large dipoles more than r²SCAN's do, so it probably exaggerates differences between layers. The slab's free faces can set its gap. The melt's height is fixed by an assumed volume for each oxide, which the added thickness mostly repeats.", "note": "This is one small glass. Its step scatters from glass to glass by 0.6 to 1.2 V, depending on the layer, so only the mean of many is a prediction. A state's shares are as the DFT code divides it among the atoms, and another division would give other shares.", "zero_of_the_shifts": "The blank only adds HfO₂ to HfO₂, which should shift nothing, yet its vacuum step lies 0.26 ± 0.05 V from that of the stack with no layer, for an unknown cause. So the zero of these shifts is unsure by about that much, and those from the blank were mostly more negative than the measured ones.", "threshold_shift_of_all_cells_V": {"mean": -0.897, "standard_error": 0.081, "cells": 127, "mean_from_the_stack_with_no_layer": -0.626}, "r2SCAN": {"vacuum_step_hafnia_less_silica_eV": -0.911, "slab_gap_eV": 3.417, "highest_filled_state_shares": {"O": 0.94, "Si": 0.0, "Hf": 0.05, "Ca": 0.0, "Bi": 0.0}, "lowest_empty_state_shares": {"O": 0.42, "Si": 0.0, "Hf": 0.13, "Ca": 0.0, "Bi": 0.45}, "threshold_shift_V": -0.633, "largest_force_left_eV_per_angstrom": 0.078, "dopants": {"Bi": {"effective_coordination_number": 3.6, "oxygen_bond_angstrom": 2.212, "share_of_its_oxygens_on_Si": 0.53, "share_of_its_oxygens_on_Hf": 0.53}, "Ca": {"effective_coordination_number": 4.64, "oxygen_bond_angstrom": 2.354, "share_of_its_oxygens_on_Si": 0.72, "share_of_its_oxygens_on_Hf": 0.44}}, "Si_O_Si_bridges": 39, "oxygens_on_one_Si": 18, "O_O_bonds": 0}, "structure_from_the_learned_potentials": {"cell_angstrom": [10.5, 10.5, 29.0], "elements": "O Si Si Si O O O Si O O O O O O O Si O O Si Si O O Si O O Si O O Si O Si O Si O Si O O O Si O O O O O Si Si O O O Si O O O O Si O O Si O O O O O Si O Si O Si Si Si O O O O O Hf O Hf O O Hf Hf Hf Hf Hf O O O Hf O O O O Hf O Hf O O O O O O O O O O O O O Hf O Hf Hf O Hf Hf O O O O Hf Hf O O O Hf O O Hf O Hf Hf Hf O O O Hf O O O O Hf O O O Ca Bi O Ca O Ca O Ca O O Bi O O O Bi O Bi", "tags": "111010100110101011000100100011101000011111101111011010101000010100111010111121111111212121222221221212221222122122211111211122211122221122122121111111111111111111", "positions_angstrom": [[0.342, 2.356, 15.342], [5.672, 9.526, 10.113], [1.836, 2.235, 14.725], [6.634, 8.382, 7.42], [5.979, 1.398, 13.11], [3.826, 2.789, 8.735], [6.044, 0.551, 10.536], [9.465, 2.589, 8.188], [0.504, 2.255, 7.724], [0.25, 6.608, 13.395], [1.827, 5.326, 9.036], [0.215, 10.23, 7.681], [5.999, 8.477, 11.267], [9.564, 5.928, 6.0], [4.07, 9.472, 9.725], [0.152, 10.073, 6.046], [0.194, 1.665, 11.881], [5.961, 3.109, 10.974], [8.408, 1.641, 5.751], [4.251, 2.934, 7.195], [5.741, 6.997, 7.422], [2.48, 9.184, 11.812], [5.97, 5.375, 7.343], [7.142, 5.053, 6.279], [6.381, 5.669, 11.298], [5.689, 0.572, 6.013], [8.088, 7.968, 6.876], [10.138, 7.206, 8.311], [9.354, 1.137, 11.072], [0.164, 4.351, 12.018], [5.796, 4.564, 10.275], [8.391, 1.663, 7.386], [2.905, 4.09, 9.579], [6.766, 9.087, 8.862], [2.854, 0.858, 6.058], [1.548, 0.157, 5.386], [4.211, 0.313, 5.343], [1.566, 0.255, 9.808], [0.922, 6.748, 9.318], [6.59, 3.802, 17.637], [4.188, 4.929, 10.155], [2.343, 5.965, 11.921], [2.053, 3.17, 10.596], [4.683, 4.481, 6.896], [0.79, 5.872, 12.045], [5.26, 6.29, 15.502], [5.314, 7.853, 15.953], [9.44, 2.048, 9.691], [3.076, 2.492, 6.134], [6.487, 1.682, 11.605], [0.056, 6.61, 10.725], [6.43, 4.784, 8.778], [1.911, 8.04, 9.449], [9.149, 4.119, 7.791], [9.423, 6.664, 14.356], [2.651, 0.53, 7.669], [4.262, 5.362, 16.357], [9.586, 7.378, 6.777], [9.504, 0.503, 5.352], [8.792, 3.213, 5.352], [6.974, 1.133, 5.162], [2.373, 0.7, 14.573], [6.045, 9.573, 6.507], [2.477, 9.418, 10.189], [5.433, 1.809, 7.049], [8.686, 4.574, 6.297], [9.234, 10.054, 11.065], [6.396, 1.371, 14.725], [1.089, 3.02, 11.912], [1.196, 0.878, 8.303], [8.077, 1.841, 11.785], [10.424, 8.464, 5.88], [8.339, 10.422, 20.254], [3.776, 1.423, 17.444], [1.479, 2.566, 20.218], [6.741, 3.825, 19.654], [10.192, 1.313, 22.023], [3.271, 1.616, 19.35], [6.401, 9.082, 18.469], [5.841, 10.467, 15.364], [9.328, 1.496, 16.611], [10.139, 3.316, 19.46], [3.115, 8.943, 19.596], [8.109, 5.052, 17.047], [6.692, 5.092, 23.411], [8.654, 5.018, 19.195], [4.944, 9.044, 23.776], [5.299, 2.349, 20.055], [4.944, 7.676, 22.305], [6.758, 5.58, 15.555], [3.188, 3.842, 21.825], [6.692, 6.56, 22.017], [10.196, 3.841, 21.828], [10.192, 5.091, 23.414], [3.19, 1.312, 22.02], [10.255, 10.31, 19.846], [4.94, 3.795, 23.776], [1.445, 9.041, 23.777], [5.114, 6.136, 13.838], [10.191, 6.56, 22.021], [4.737, 7.768, 20.18], [1.444, 3.794, 23.788], [1.442, 0.984, 23.838], [8.442, 0.987, 23.837], [0.165, 6.58, 17.374], [8.439, 6.239, 23.835], [6.699, 3.84, 21.828], [4.943, 0.985, 23.83], [4.496, 10.472, 19.627], [4.943, 2.426, 22.304], [6.7, 9.089, 21.822], [0.614, 8.514, 16.681], [1.442, 7.676, 22.302], [1.441, 6.237, 23.835], [8.443, 7.678, 22.303], [10.227, 6.766, 19.325], [10.187, 1.399, 18.618], [2.491, 8.732, 17.701], [10.263, 10.29, 16.33], [1.504, 7.564, 20.19], [10.192, 10.338, 23.408], [6.642, 7.266, 19.46], [5.554, 2.633, 15.293], [5.717, 5.483, 19.668], [3.194, 6.561, 22.021], [6.695, 10.341, 23.407], [10.194, 9.09, 21.821], [8.479, 7.487, 20.24], [6.669, 0.386, 19.407], [7.553, 0.885, 17.728], [1.442, 2.428, 22.312], [8.444, 2.43, 22.31], [3.192, 10.337, 23.407], [8.448, 3.795, 23.786], [8.343, 2.628, 20.213], [9.599, 3.531, 17.386], [3.191, 5.09, 23.412], [6.696, 1.312, 22.017], [7.514, 6.859, 17.685], [4.944, 6.238, 23.838], [8.446, 9.044, 23.778], [4.408, 3.326, 16.734], [3.192, 9.089, 21.82], [1.868, 0.041, 19.792], [0.867, 5.014, 19.404], [3.708, 9.861, 16.056], [6.905, 4.997, 13.37], [1.978, 2.899, 13.239], [8.244, 8.035, 11.156], [2.683, 3.255, 15.669], [0.811, 4.58, 16.248], [8.171, 6.732, 13.273], [4.264, 7.001, 11.876], [7.979, 1.529, 15.068], [9.571, 7.98, 15.251], [1.147, 9.736, 13.503], [1.912, 8.596, 15.055], [10.218, 8.779, 18.617], [9.318, 5.308, 15.269], [3.032, 5.223, 19.845], [3.44, 3.62, 18.587], [7.154, 9.004, 16.436]]}, "structure_after_r2SCAN": {"cell_angstrom": [10.5, 10.5, 29.0], "elements": "O Si Si Si O O O Si O O O O O O O Si O O Si Si O O Si O O Si O O Si O Si O Si O Si O O O Si O O O O O Si Si O O O Si O O O O Si O O Si O O O O O Si O Si O Si Si Si O O O O O Hf O Hf O O Hf Hf Hf Hf Hf O O O Hf O O O O Hf O Hf O O O O O O O O O O O O O Hf O Hf Hf O Hf Hf O O O O Hf Hf O O O Hf O O Hf O Hf Hf Hf O O O Hf O O O O Hf O O O Ca Bi O Ca O Ca O Ca O O Bi O O O Bi O Bi", "tags": "111010100110101011000100100011101000011111101111011010101000010100111010111121111111212121222221221212221222122122211111211122211122221122122121111111111111111111", "positions_angstrom": [[0.42, 2.583, 15.119], [5.69, 9.632, 10.081], [1.93, 2.414, 14.558], [6.634, 8.382, 7.42], [5.956, 1.416, 12.993], [3.826, 2.789, 8.735], [6.083, 0.679, 10.395], [9.465, 2.589, 8.188], [0.504, 2.255, 7.724], [0.322, 6.782, 13.291], [1.845, 5.385, 8.932], [0.215, 10.23, 7.681], [6.011, 8.66, 11.297], [9.564, 5.928, 6.0], [4.098, 9.541, 9.668], [0.152, 10.073, 6.046], [0.184, 1.795, 11.896], [5.922, 3.218, 10.975], [8.408, 1.641, 5.751], [4.251, 2.934, 7.195], [5.741, 6.997, 7.422], [2.531, 9.217, 11.749], [5.97, 5.375, 7.343], [7.142, 5.053, 6.279], [6.306, 5.81, 11.224], [5.689, 0.572, 6.013], [8.088, 7.968, 6.876], [10.138, 7.206, 8.311], [9.351, 1.246, 11.099], [0.186, 4.468, 12.017], [5.75, 4.652, 10.254], [8.391, 1.663, 7.386], [2.887, 4.138, 9.503], [6.766, 9.087, 8.862], [2.854, 0.858, 6.058], [1.548, 0.157, 5.386], [4.211, 0.313, 5.343], [1.568, 0.291, 9.807], [0.963, 6.796, 9.261], [6.677, 4.023, 17.418], [4.156, 4.982, 10.069], [2.402, 6.016, 11.851], [1.954, 3.238, 10.455], [4.683, 4.481, 6.896], [0.85, 5.975, 11.985], [5.288, 6.514, 15.381], [5.348, 8.081, 15.807], [9.455, 2.091, 9.691], [3.076, 2.492, 6.134], [6.477, 1.779, 11.52], [0.122, 6.684, 10.67], [6.43, 4.784, 8.778], [1.95, 8.098, 9.365], [9.149, 4.119, 7.791], [9.455, 6.861, 14.182], [2.651, 0.53, 7.669], [4.302, 5.59, 16.256], [9.586, 7.378, 6.777], [9.504, 0.503, 5.352], [8.792, 3.213, 5.352], [6.974, 1.133, 5.162], [2.414, 0.863, 14.432], [6.045, 9.573, 6.507], [2.509, 9.46, 10.134], [5.433, 1.809, 7.049], [8.686, 4.574, 6.297], [9.247, 10.165, 11.114], [6.44, 1.552, 14.576], [1.098, 3.137, 11.841], [1.196, 0.878, 8.303], [8.059, 1.979, 11.737], [10.424, 8.464, 5.88], [8.442, 10.671, 20.04], [3.878, 1.645, 17.221], [1.574, 2.809, 19.973], [6.841, 4.051, 19.426], [10.294, 1.564, 21.775], [3.366, 1.842, 19.128], [6.52, 9.333, 18.268], [5.882, 10.699, 15.294], [9.41, 1.722, 16.384], [10.247, 3.544, 19.216], [3.207, 9.183, 19.367], [8.2, 5.293, 16.86], [6.794, 5.343, 23.164], [8.765, 5.263, 18.967], [5.046, 9.295, 23.528], [5.406, 2.582, 19.82], [5.046, 7.927, 22.058], [6.801, 5.833, 15.411], [3.29, 4.093, 21.578], [6.794, 6.811, 21.769], [10.298, 4.093, 21.581], [10.294, 5.342, 23.167], [3.292, 1.564, 21.773], [10.348, 10.551, 19.623], [5.041, 4.046, 23.529], [1.547, 9.292, 23.53], [5.112, 6.31, 13.74], [10.293, 6.812, 21.774], [4.825, 8.002, 19.935], [1.546, 4.045, 23.541], [1.543, 1.235, 23.59], [8.544, 1.238, 23.589], [0.216, 6.8, 17.145], [8.54, 6.49, 23.588], [6.801, 4.091, 21.581], [5.045, 1.236, 23.582], [4.586, 10.703, 19.392], [5.045, 2.677, 22.057], [6.802, 9.34, 21.575], [0.67, 8.729, 16.478], [1.544, 7.927, 22.055], [1.543, 6.488, 23.588], [8.545, 7.929, 22.056], [10.31, 7.002, 19.104], [10.298, 1.63, 18.377], [2.543, 8.962, 17.489], [10.338, 10.509, 16.089], [1.603, 7.797, 19.952], [10.294, 10.589, 23.161], [6.734, 7.512, 19.256], [5.651, 2.888, 15.054], [5.828, 5.715, 19.423], [3.296, 6.813, 21.773], [6.796, 10.592, 23.16], [10.296, 9.341, 21.574], [8.578, 7.727, 20.009], [6.772, 0.644, 19.193], [7.658, 1.163, 17.532], [1.543, 2.68, 22.064], [8.546, 2.681, 22.062], [3.293, 10.588, 23.16], [8.549, 4.047, 23.539], [8.452, 2.866, 19.971], [9.683, 3.758, 17.158], [3.293, 5.341, 23.165], [6.798, 1.563, 21.77], [7.612, 7.112, 17.486], [5.046, 6.489, 23.591], [8.548, 9.295, 23.531], [4.51, 3.536, 16.539], [3.293, 9.34, 21.573], [1.96, 0.276, 19.571], [0.981, 5.253, 19.134], [3.766, 10.056, 15.872], [6.908, 5.155, 13.276], [2.129, 3.028, 13.057], [8.235, 8.175, 11.087], [2.77, 3.45, 15.491], [0.893, 4.807, 16.018], [8.212, 6.885, 13.097], [4.248, 7.193, 11.841], [8.03, 1.714, 14.859], [9.599, 8.196, 15.049], [1.161, 9.902, 13.365], [1.973, 8.747, 14.871], [10.293, 9.012, 18.402], [9.351, 5.505, 15.083], [3.137, 5.476, 19.581], [3.542, 3.834, 18.383], [7.22, 9.202, 16.238]]}, "run_times": ["melt and quench of 2 cells with the learned potential PET-MAD, 64 runs (162 atoms): 3,067 to 6,773 s each on 4 vCPUs (AMD EPYC, Intel Xeon).", "r²SCAN relaxation, 128 runs (162 atoms): 112 to 903 s each on 16 vCPUs (AMD EPYC, Intel Xeon).", "HSE06 single point, 4 runs (162 atoms): 463 to 796 s each on 16 vCPUs (AMD EPYC)."]}